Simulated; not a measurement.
{"formula": "PbBrF", "space_group": "P4/nmm", "property": "relaxed structure and ground state", "method": {"name": "r²SCAN+D3", "program": "dft", "in_general": "The crystal is relaxed with density functional theory in a plane-wave PAW code, using r²SCAN+D3, with spin. That is r²SCAN, a meta-GGA functional, with the D3(BJ) correction for dispersion forces. DFT starts from a learned potential's guess (PET-MAD or PET-OMat) where that lies near the starting structure, and from the starting structure too where the guess goes far. A few collinear magnetic orders are tried wherever a moment survives, and the relaxation keeps the starting symmetry unless such an order lowers it. All this is at 0 K, for perfectly ordered crystals, without zero-point energy, spin–orbit coupling or a Hubbard U. D3 adds an attraction between pairs of atoms, whose strength goes by their elements and their numbers of neighbours. It is used with Becke–Johnson damping and without its three-body term. D4 has one, but its pair terms differ too, since they depend on charges and have other fitted numbers. In the binding between layers, chains or molecules, that difference outweighed the triples in about half of 38 crystals that we compared. For some elements the pairs' strength can change abruptly with the number of neighbours, which put steps of up to 75 meV per atom in the energies of their measured crystals as we scaled the cells. Such steps turned up with Cr, Mn, Fe, Co, Ni, Ge, Mo, Tc, Ru, Pd, In, Sn, W, Re, Tl and Pb, though seldom with some of them.", "caveats": ["Spin–orbit coupling, which is left out, may narrow this gap. In our tests on 186 insulators with lead, pooled over methods from PBE and r²SCAN to hybrids and G₀W₀, it took 0.3 eV off the gap in the median, and up to 1.4."]}, "notes": ["The dispersion term of r²SCAN+D3 can change abruptly with an atom's number of neighbours. As we scaled measured crystals' cells, this put steps of up to 6 meV per atom in the energies of some with Pb. We didn't check this crystal or its elements' references for such a step. One could make its cell and energy wrong."], "values": {"volume_Å3_per_atom": 22.05, "density_g_per_cm3": 7.68, "formation_energy_eV_per_atom": -1.872, "band_gap_eV": 2.97, "least_direct_gap_eV": 2.97, "magnetic_order": "none"}, "structure": {"origin_choice": 2, "cell": {"a": 4.171, "c": 7.604}, "sites": [["Pb", "2c", 0.25, 0.25, 0.1914], ["Br", "2c", 0.25, 0.25, 0.6507], ["F", "2a", 0.75, 0.25, 0]], "relaxed_in": "r²SCAN+D3", "starting_structure": "a measured one from the Crystallography Open Database", "before_relaxation": {"space_group": "P4/nmm", "origin_choice": 2, "cell": {"a": 4.18, "c": 7.59}, "sites": [["Pb", "2c", 0.25, 0.25, 0.195], ["Br", "2c", 0.25, 0.25, 0.65], ["F", "2a", 0.75, 0.25, 0]]}}, "measured": ["Measured at an unlisted temperature: a = 4.180 Å and c = 7.590 Å (Bannister, Mineralogical Magazine and Journal of the Mineralogical Society, 1935; COD 9011785). Cells that old were often given in kX units, and so may be 0.2% too short. The relaxed volume is 0.2% smaller. In the measured cell, the relaxed fractional coordinates put every atom within 0.03 Å of its measured place."], "notes_on_the_results": {"notes": ["Relaxed PbBrF: space group P4/nmm, 6 atoms in the primitive cell, 22.05 Å³ per atom, 7.68 g/cm³", "Neighbours: Pb has 4 F at 2.54 Å and 5 Br (4 at 3.18 and 1 at 3.49 Å) [1 more Br at 4.11 Å]. Br has 5 Pb (4 at 3.18 and 1 at 3.49 Å). F has 4 Pb at 2.54 Å.", "Formation energy: −1.872 eV per atom, from fcc Pb (space group Fm-3m), solid Br₂ (space group Cmce) and F₂ molecules.", "Magnetism: no moments survive from a start with parallel spins.", "Band gap (r²SCAN+D3): 2.97 eV, direct, at Z. Spin–orbit coupling, which is left out, may narrow this gap. In our tests on 186 insulators with lead, pooled over methods from PBE and r²SCAN to hybrids and G₀W₀, it took 0.3 eV off the gap in the median, and up to 1.4."]}, "run_times": {"this_calculation": ["r²SCAN+D3 single point (6 atoms, 64 k-points, spin-polarised): 5 s on 4 vCPUs (AMD EPYC).", "r²SCAN+D3 relaxation, 2 runs (6 atoms): 9 s (294 k-points, 3 steps) and 10 s (64 k-points, 7 steps) on 4 vCPUs (AMD EPYC).", "r²SCAN+D3 single point with band energies, 2 runs (6 atoms, 64 k-points): 5 s (bands at 14 k-points) and 6 s (bands at 64 k-points) on 4 vCPUs (AMD EPYC).", "s-dftd3, D3 dispersion energies at several volumes (6 atoms): 1 s on 4 vCPUs (Intel Xeon).", "Together these used 2.4 vCPU-minutes."]}}